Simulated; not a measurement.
{"formula": "Ca2CoWO6", "space_group": "C2/m", "property": "magnetic ordering temperature, exchange couplings and magnons", "method": {"name": "r²SCAN+U (U = 2.3 eV on Co and 3 eV on W) fit to collinear orders' energies, with a classical Monte Carlo", "program": "The DFT code and UppASD 6.0.2", "known_error": "On oxides and fluorides with a U it was mostly too low, and came within a quarter of the measured ordering temperature for 7 of 9 in our first test but only 1 of 11 in a second, where it gave 0.1 to 2 times the measured one, and it was far too high for a ferromagnetic iodide."}, "notes": ["The couplings are from the energies of collinear orders, with the relaxed crystal held. 18 runs were made, in cells of up to 40 atoms. The k-meshes have 18 to 48 points.", "The magnons are from linear spin-wave theory without anisotropy.", "The Curie–Weiss temperature is much rougher than an ordering temperature, and can have the wrong sign where couplings compete.", "A coupling's neighbours are the number of such pairs that an atom of its first site has, on average.", "With the same couplings, quantum spins S would have mean-field and Curie–Weiss temperatures (S + 1)/S times as large as these classical ones.", "With a U the couplings and magnons may still be too strong. Classical spins order too low, which can hide that in the temperature.", "The values leave out spin–orbit coupling.", "The remaining notes are on the crystal's structure and ground state.", "In our tests on oxides, the gap in r²SCAN with a U missed measured ones by 0.5 eV on average, and was about as often too wide as too narrow.", "r²SCAN+U can choose the wrong magnetic order, or give one to a crystal that really has none."], "values": {"neel_temperature_K": 23, "mean_field_temperature_K": 29, "curie_weiss_temperature_K": -36, "model_keeps_the_order": true, "magnon_bandwidth_meV": 5.6, "fastest_magnon_speed_km_per_s": 3.9, "slowest_magnon_speed_km_per_s": 3.1, "mean_spins_with_what_they_induce_μB": {"Co": 3.0}, "chief_couplings": [{"pair": "Co–Co", "distance_Å": 5.5, "neighbours": 4, "spins": "opposed", "J_meV": -0.25}, {"pair": "Co–Co", "distance_Å": 5.5, "neighbours": 4, "spins": "parallel", "J_meV": -0.21}, {"pair": "Co–Co", "distance_Å": 5.5, "neighbours": 2, "spins": "opposed", "J_meV": -0.17}, {"pair": "Co–Co", "distance_Å": 7.78, "neighbours": 4, "spins": "opposed", "J_meV": -1.3}, {"pair": "Co–Co", "distance_Å": 7.78, "neighbours": 2, "spins": "opposed", "J_meV": -0.94}]}, "structure": {"cell": {"a": 9.502, "b": 5.498, "c": 5.501, "beta": 125.12}, "sites": [["Ca", "4i", 0.2505, 0, 0.7314], ["Co", "2a", 0, 0, 0], ["W", "2d", 0, 0.5, 0.5], ["O", "4i", 0.2641, 0, 0.1639], ["O", "8j", 0.0551, 0.2572, 0.3169]], "relaxed_in": "r²SCAN+U (U = 2.3 eV on Co and 3 eV on W)", "starting_structure": "a calculated one from the Alexandria database"}, "ground_state": {"method": "r²SCAN+U", "program": "dft", "energy_above_hull_meV_per_atom": 26, "magnetic_order": "antiferromagnetic"}, "notes_on_the_results": {"notes": ["They are fitted to E = −Σ J e·e over pairs of unit vectors, so a positive J favours parallel spins. There are 6 couplings, out to 7.8 Å, which take in those of longer bonds. Of the couplings, 1 is too small to tell from none, and taken as none. The fit misses the energies by 0.02 meV per spin, where those energies span 8.4 meV per spin.", "All of one atom's couplings add up to: Co +7.58 meV. In such a sum each counts as positive where it favours this order. In the model, parallel spins lie 8.4 meV per spin above this order, with the structure held.", "In the model this order is stable against every small turn, so no spiral, canting or other order lies lower.", "The remaining notes are on the crystal's structure and ground state.", "The crystal lies 26 meV per atom above another structure of this formula, a measured one (COD 7222332) in space group P2_1/c."]}, "run_times": {"this_property": ["r²SCAN+U single point, 6 runs (20 atoms, spin-polarised): from 30 s (36 k-points) to 37 s (48 k-points) on 4 vCPUs (Intel Xeon), summing to 3.3 min.", "r²SCAN+U single point, 12 runs (spin-polarised): from 11 s (20 atoms, 36 k-points) to 65 s (40 atoms, 24 k-points) on 16 vCPUs (Intel Xeon), summing to 4.8 min.", "UppASD, classical Heisenberg Monte Carlo temperature scan with the model's ground state and spin waves (2 spins and 16 couplings per cell, supercells of some thousands of spins): 23 s on 16 vCPUs (AMD EPYC).", "Together these used 96 vCPU-minutes."]}}